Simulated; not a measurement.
{"formula": "ScRh4CuAl2", "space_group": "P4/mmm", "property": "electric field gradients and quadrupole couplings", "method": {"name": "r²SCAN", "program": "dft", "known_error": "In our tests on 74 crystals, 83 quadrupole couplings of various elements lay typically 10% from the measured ones, and within 25% four times in five, though small ones can be far off."}, "notes": ["The gradients are for atoms at rest. Vzz is the tensor's principal value of largest size. A coupling is the size of eQVzz/h, for the isotope's tabulated quadrupole moment Q (Stone, IAEA, INDC(NDS)-0833, 2021). A site's number counts its element's sites in the structure's order.", "At Sc, Rh, Al1 and Al2, a coarser mesh of k-points may change the gradient by up to a quarter, or by 0.04 × 10²¹ V/m² where it is small."], "values": {"sites": {"Sc": {"Vzz_1e21_V_per_m2": -0.07, "asymmetry": 0.0, "isotope": "45Sc", "quadrupole_coupling_size_MHz": 0.39, "highest_NQR_line_MHz": 0.084}, "Rh": {"Vzz_1e21_V_per_m2": -3.37, "asymmetry": 0.42}, "Cu": {"Vzz_1e21_V_per_m2": 1.01, "asymmetry": 0.0, "Vzz_axis": "along c", "isotope": "63Cu", "quadrupole_coupling_size_MHz": 5.36, "highest_NQR_line_MHz": 2.68}, "Al1": {"Vzz_1e21_V_per_m2": -0.49, "asymmetry": 0.0, "isotope": "27Al", "quadrupole_coupling_size_MHz": 1.72, "highest_NQR_line_MHz": 0.516}, "Al2": {"Vzz_1e21_V_per_m2": 0.66, "asymmetry": 0.0, "isotope": "27Al", "quadrupole_coupling_size_MHz": 2.34, "highest_NQR_line_MHz": 0.703}}}, "structure": {"cell": {"a": 4.273, "c": 6.055}, "sites": [["Sc", "1a", 0, 0, 0], ["Rh", "4i", 0, 0.5, 0.2602], ["Cu", "1d", 0.5, 0.5, 0.5], ["Al", "1b", 0, 0, 0.5], ["Al", "1c", 0.5, 0.5, 0]], "relaxed_in": "r²SCAN", "starting_structure": "a calculated one from the Open Quantum Materials Database"}, "ground_state": {"method": "r²SCAN", "program": "dft", "energy_above_hull_meV_per_atom": 12, "magnetic_order": "none"}, "notes_on_the_results": {"notes": ["By Löwdin's projections, Cu's d orbitals hold 9.69 electrons, and dxy + dx²−y² − (dxz + dyz)/2 − dz² is +0.01, with z along the axis of Vzz. These counts move charge from anions to cations, so they compare only between sites with like neighbours, and to about 0.03 electron. A positive imbalance makes Vzz more positive, but uneven p orbitals, which aren't counted, often outweigh it."]}, "run_times": {"this_property": ["r²SCAN single point with electric field gradients (8 atoms, 3,528 k-points): 13 s on 16 vCPUs (AMD EPYC).", "r²SCAN single point with electric field gradients (8 atoms, 1,694 k-points): 25 s on 4 vCPUs (AMD EPYC).", "r²SCAN single point (8 atoms, 768 k-points): 21 s on 4 vCPUs (AMD EPYC).", "Together these used 6.5 vCPU-minutes."]}}